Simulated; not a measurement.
{"material": "amorphous SiO₂/largely crystalline HfO₂ with an oxide layer of 75% Ta and 25% Lu", "family": "dipole layers between amorphous silica and largely crystalline hafnia", "design": {"dopant": "Lu", "codopant": "Ta", "share": 75}, "added_cations_1e14_per_cm2": {"Lu": 1.81, "Ta": 5.44}, "method": "Learned potentials made this structure. NEP89 quenched the two films, and PET-MAD relaxed them, and then, with every mass set to 25 u, melted the middle of the stack at 5000 K, held it at 3200 K for 4.5 ps, cooled it to 1400 K in 9 ps and then to 100 K, and relaxed it. r²SCAN at 500 eV (PAW, Γ point, dipole correction) then relaxed it for up to 12 steps, towards 0.12 eV/Å. Atoms tagged 0 stayed where the potentials put them, and those tagged 2 moved as one body. The undoped stacks' and crystalline oxides' values were calculated beforehand in the DFT code, with the same PAW files. A threshold shift is the vacuum step of a blank, which is the same stack with a layer of HfO₂, less this stack's.", "check_against_measurements": "This method missed its check: for six elements, differences between mean shifts were 0.32 V off, where 0.25 was allowed and predicting no change gives 0.44. That supports a large change's direction, and not its size. The other quantities are unchecked. No measured shift was compared for Lu.", "limits": "There is no silicon channel, gate metal or fixed charge, and the layer was put at the interface by hand. The potentials have no explicit long-range electrostatics. PET-MAD's energies favour large dipoles more than r²SCAN's do, so it probably exaggerates differences between layers. The slab's free faces can set its gap. The melt's height is fixed by an assumed volume for each oxide, which the added thickness mostly repeats.", "note": "This is one small glass. Its step scatters from glass to glass by 0.6 to 1.2 V, depending on the layer, so only the mean of many is a prediction. A state's shares are as the DFT code divides it among the atoms, and another division would give other shares.", "zero_of_the_shifts": "The blank only adds HfO₂ to HfO₂, which should shift nothing, yet its vacuum step lies 0.26 ± 0.05 V from that of the stack with no layer, for an unknown cause. So the zero of these shifts is unsure by about that much, and those from the blank were mostly more negative than the measured ones.", "threshold_shift_of_all_cells_V": {"mean": 0.035, "standard_error": 0.078, "cells": 127, "mean_from_the_stack_with_no_layer": 0.296}, "r2SCAN": {"vacuum_step_hafnia_less_silica_eV": -1.411, "slab_gap_eV": 3.755, "highest_filled_state_shares": {"O": 0.89, "Si": 0.03, "Hf": 0.0, "Lu": 0.06, "Ta": 0.01}, "lowest_empty_state_shares": {"O": 0.35, "Si": 0.01, "Hf": 0.07, "Lu": 0.0, "Ta": 0.57}, "threshold_shift_V": 0.864, "largest_force_left_eV_per_angstrom": 0.115, "dopants": {"Lu": {"effective_coordination_number": 5.07, "oxygen_bond_angstrom": 2.199, "share_of_its_oxygens_on_Si": 0.2, "share_of_its_oxygens_on_Hf": 0.5}, "Ta": {"effective_coordination_number": 4.59, "oxygen_bond_angstrom": 1.912, "share_of_its_oxygens_on_Si": 0.19, "share_of_its_oxygens_on_Hf": 0.62}}, "Si_O_Si_bridges": 43, "oxygens_on_one_Si": 10, "O_O_bonds": 0}, "structure_from_the_learned_potentials": {"cell_angstrom": [10.5, 10.5, 30.0], "elements": "O O Si Si O O O O O Si O O O Si Si Si O O Si O Si O O Si O Si O Si O O O O O O O Si Si O Si O Si Si Si O O O Si Si O Si O O O O Si O O Si O O O O O O Si O O O O O Si O Hf O O O O Hf Hf Hf O O O O O Hf O Hf O Hf O O O O Hf Hf O O Hf O O O Hf Hf Hf O O O O Hf O O Hf O O Hf Hf O O O O O O O O Hf O Hf O O O O Hf O O O Hf Hf O Hf O O Hf O Lu O O O Ta O O Lu Ta O O Ta Ta O O O Ta Ta O O O O O O O O", "tags": "01011100010100111110101100111011011000000010000101000001101110110101001122121222111121212111222212121112122211222112112212211112111212212221121211111111111111111111111111", "positions_angstrom": [[4.548, 9.423, 6.497], [9.87, 3.43, 9.589], [1.286, 8.733, 9.106], [0.332, 2.173, 10.062], [9.297, 10.153, 14.555], [3.752, 0.254, 10.235], [8.358, 1.677, 8.667], [8.595, 7.397, 7.961], [8.01, 4.345, 7.772], [4.199, 6.642, 10.486], [7.079, 8.586, 6.008], [10.062, 0.958, 10.761], [4.397, 6.359, 8.884], [4.321, 5.8, 7.388], [6.368, 5.53, 12.49], [3.341, 9.445, 11.06], [9.026, 9.158, 9.959], [8.817, 6.701, 10.52], [1.031, 6.349, 15.383], [0.946, 1.65, 8.649], [9.373, 7.66, 9.364], [2.76, 8.645, 8.419], [5.986, 1.483, 9.918], [2.672, 2.839, 12.176], [8.089, 6.135, 5.781], [7.242, 4.876, 6.428], [6.498, 6.882, 13.428], [4.363, 1.686, 9.962], [3.533, 9.632, 12.608], [6.336, 0.711, 5.525], [4.335, 8.226, 10.625], [2.752, 6.293, 11.237], [6.229, 2.314, 7.565], [5.787, 4.405, 13.493], [2.416, 4.319, 12.83], [0.662, 1.818, 7.038], [0.393, 9.435, 6.431], [3.767, 2.085, 8.499], [6.037, 2.273, 5.967], [2.039, 2.406, 6.463], [8.977, 3.139, 8.236], [6.831, 1.205, 8.565], [9.354, 10.109, 11.241], [0.237, 0.528, 6.132], [6.647, 10.227, 7.944], [4.456, 2.57, 5.826], [3.451, 2.866, 7.082], [7.815, 6.888, 14.404], [1.895, 8.942, 5.99], [1.782, 5.75, 12.437], [9.952, 2.892, 6.954], [6.951, 3.549, 5.456], [3.434, 4.455, 7.364], [9.718, 8.455, 5.838], [8.378, 7.651, 6.373], [3.978, 2.699, 11.189], [1.427, 2.627, 11.149], [3.227, 8.516, 6.845], [8.121, 0.091, 12.176], [0.222, 5.574, 11.962], [10.348, 9.228, 12.188], [3.613, 6.975, 6.517], [9.084, 7.07, 13.309], [5.391, 5.825, 11.246], [6.135, 9.835, 6.447], [7.904, 5.09, 12.122], [0.512, 7.299, 9.283], [8.138, 10.447, 17.336], [0.296, 9.447, 8.044], [5.799, 5.492, 6.821], [9.182, 6.085, 11.951], [1.767, 9.248, 10.557], [1.35, 10.494, 23.015], [5.184, 8.748, 22.536], [8.304, 1.744, 15.707], [10.481, 10.498, 24.488], [3.817, 3.675, 20.266], [9.187, 1.744, 24.115], [1.349, 6.994, 23.014], [9.187, 8.742, 24.118], [1.683, 9.84, 14.453], [3.325, 1.322, 19.327], [1.065, 10.455, 20.814], [8.759, 1.734, 19.068], [5.23, 6.997, 24.494], [2.265, 2.614, 15.569], [8.041, 10.494, 24.543], [2.234, 3.142, 19.136], [2.462, 1.744, 22.731], [10.373, 5.323, 20.47], [8.672, 4.741, 19.641], [1.236, 5.199, 18.955], [10.482, 6.997, 24.488], [8.041, 3.494, 24.542], [3.934, 8.743, 24.119], [6.598, 6.994, 23.02], [6.42, 6.814, 20.876], [10.434, 5.25, 22.53], [9.084, 8.589, 16.948], [7.71, 1.744, 22.732], [2.954, 0.921, 16.215], [3.406, 8.495, 17.857], [5.152, 5.296, 20.405], [1.349, 3.494, 23.014], [10.285, 8.712, 20.458], [8.041, 6.993, 24.544], [5.23, 10.496, 24.492], [7.71, 5.245, 22.731], [9.058, 3.43, 17.304], [10.304, 1.471, 20.482], [7.712, 8.743, 22.732], [5.23, 3.496, 24.494], [3.934, 5.244, 24.12], [6.263, 1.764, 18.781], [6.331, 3.505, 20.78], [3.934, 1.743, 24.121], [5.03, 1.849, 20.366], [1.97, 6.502, 16.71], [10.435, 8.748, 22.531], [5.184, 5.249, 22.536], [9.192, 6.984, 20.721], [10.481, 3.495, 24.486], [2.789, 3.495, 24.542], [5.124, 6.332, 16.146], [6.091, 0.954, 14.023], [7.534, 0.015, 19.342], [0.799, 3.378, 20.794], [6.599, 10.493, 23.02], [0.749, 1.676, 18.62], [0.107, 10.219, 17.056], [0.255, 2.262, 15.753], [2.789, 10.494, 24.542], [7.386, 3.51, 18.519], [10.434, 1.749, 22.529], [2.463, 8.744, 22.728], [6.176, 0.159, 20.813], [9.186, 5.244, 24.116], [6.598, 3.494, 23.02], [5.183, 1.749, 22.536], [9.123, 3.723, 15.288], [1.024, 8.502, 18.774], [2.788, 6.994, 24.541], [7.762, 6.775, 19.264], [2.462, 5.244, 22.73], [3.998, 0.133, 14.299], [2.778, 1.942, 13.53], [6.502, 3.636, 16.612], [2.465, 3.511, 17.304], [2.109, 6.899, 18.643], [8.716, 8.777, 19.084], [8.965, 6.76, 17.657], [2.154, 10.428, 17.983], [5.541, 4.622, 15.393], [0.288, 4.932, 15.213], [7.867, 5.379, 15.06], [9.565, 1.355, 17.141], [7.896, 1.04, 13.869], [5.012, 9.285, 15.717], [0.041, 7.694, 15.521], [9.0, 10.453, 20.798], [0.177, 9.04, 14.029], [5.039, 8.045, 16.996], [6.418, 8.305, 18.234], [3.956, 3.79, 15.301], [7.77, 8.051, 15.492], [3.716, 6.391, 19.412], [1.698, 6.671, 13.847], [1.21, 7.012, 20.776], [8.569, 2.754, 13.517], [6.324, 5.283, 18.734]]}, "structure_after_r2SCAN": {"cell_angstrom": [10.5, 10.5, 30.0], "elements": "O O Si Si O O O O O Si O O O Si Si Si O O Si O Si O O Si O Si O Si O O O O O O O Si Si O Si O Si Si Si O O O Si Si O Si O O O O Si O O Si O O O O O O Si O O O O O Si O Hf O O O O Hf Hf Hf O O O O O Hf O Hf O Hf O O O O Hf Hf O O Hf O O O Hf Hf Hf O O O O Hf O O Hf O O Hf Hf O O O O O O O O Hf O Hf O O O O Hf O O O Hf Hf O Hf O O Hf O Lu O O O Ta O O Lu Ta O O Ta Ta O O O Ta Ta O O O O O O O O", "tags": "01011100010100111110101100111011011000000010000101000001101110110101001122121222111121212111222212121112122211222112112212211112111212212221121211111111111111111111111111", "positions_angstrom": [[4.548, 9.423, 6.497], [9.847, 3.397, 9.606], [1.286, 8.733, 9.106], [0.271, 2.102, 10.056], [9.131, 10.06, 14.369], [3.839, 0.125, 10.11], [8.358, 1.677, 8.667], [8.595, 7.397, 7.961], [8.01, 4.345, 7.772], [4.119, 6.554, 10.476], [7.079, 8.586, 6.008], [10.012, 0.867, 10.739], [4.397, 6.359, 8.884], [4.321, 5.8, 7.388], [6.264, 5.34, 12.415], [3.328, 9.403, 11.011], [8.971, 9.095, 9.902], [8.79, 6.598, 10.46], [0.86, 6.048, 15.234], [0.946, 1.65, 8.649], [9.367, 7.607, 9.359], [2.76, 8.645, 8.419], [5.992, 1.494, 9.916], [2.611, 2.708, 12.147], [8.089, 6.135, 5.781], [7.242, 4.876, 6.428], [6.401, 6.684, 13.359], [4.363, 1.607, 9.935], [3.465, 9.646, 12.547], [6.336, 0.711, 5.525], [4.275, 8.123, 10.691], [2.64, 6.193, 11.151], [6.229, 2.314, 7.565], [5.631, 4.215, 13.395], [2.397, 4.205, 12.747], [0.662, 1.818, 7.038], [0.393, 9.435, 6.431], [3.767, 2.085, 8.499], [6.037, 2.273, 5.967], [2.039, 2.406, 6.463], [8.977, 3.139, 8.236], [6.831, 1.205, 8.565], [9.276, 10.019, 11.193], [0.237, 0.528, 6.132], [6.647, 10.227, 7.944], [4.456, 2.57, 5.826], [3.451, 2.866, 7.082], [7.723, 6.672, 14.322], [1.895, 8.942, 5.99], [1.69, 5.587, 12.332], [9.952, 2.892, 6.954], [6.951, 3.549, 5.456], [3.434, 4.455, 7.364], [9.718, 8.455, 5.838], [8.378, 7.651, 6.373], [3.928, 2.536, 11.204], [1.365, 2.522, 11.14], [3.227, 8.516, 6.845], [7.972, -0.015, 12.029], [0.136, 5.366, 11.871], [10.216, 9.063, 12.128], [3.613, 6.975, 6.517], [8.997, 6.864, 13.228], [5.271, 5.666, 11.199], [6.135, 9.835, 6.447], [7.796, 4.923, 11.997], [0.512, 7.299, 9.283], [7.942, 9.993, 17.191], [0.296, 9.447, 8.044], [5.799, 5.492, 6.821], [9.099, 5.897, 11.86], [1.739, 9.272, 10.548], [0.866, 10.032, 22.825], [4.701, 8.286, 22.346], [7.973, 1.456, 15.637], [9.997, 10.036, 24.298], [3.367, 3.244, 20.174], [8.703, 1.282, 23.926], [0.865, 6.532, 22.824], [8.703, 8.281, 23.928], [1.504, 9.543, 14.375], [2.902, 0.939, 19.153], [0.592, 9.988, 20.608], [8.322, 1.326, 18.884], [4.746, 6.535, 24.304], [1.937, 2.509, 15.458], [7.558, 10.032, 24.354], [1.818, 2.753, 19.017], [1.978, 1.282, 22.542], [9.916, 4.88, 20.279], [8.205, 4.298, 19.526], [0.776, 4.777, 18.767], [9.998, 6.535, 24.299], [7.557, 3.033, 24.352], [3.45, 8.281, 23.929], [6.114, 6.532, 22.83], [5.956, 6.362, 20.705], [9.95, 4.788, 22.341], [8.975, 8.15, 16.968], [7.226, 1.283, 22.542], [2.628, 0.803, 16.098], [2.882, 8.187, 17.881], [4.712, 4.842, 20.218], [0.865, 3.032, 22.825], [9.798, 8.275, 20.277], [7.557, 6.532, 24.355], [4.746, 10.034, 24.303], [7.226, 4.783, 22.541], [8.768, 3.088, 17.238], [9.847, 1.026, 20.292], [7.228, 8.282, 22.542], [4.746, 3.034, 24.304], [3.45, 4.782, 23.93], [5.825, 1.339, 18.556], [5.892, 3.048, 20.6], [3.451, 1.281, 23.931], [4.614, 1.417, 20.175], [1.764, 6.118, 16.595], [9.951, 8.287, 22.342], [4.7, 4.787, 22.347], [8.751, 6.526, 20.574], [9.997, 3.034, 24.297], [2.305, 3.033, 24.352], [4.923, 6.156, 16.076], [5.863, 0.714, 13.934], [7.05, -0.45, 19.106], [0.342, 2.948, 20.631], [6.115, 10.031, 22.831], [0.347, 1.297, 18.469], [-0.124, 9.909, 16.804], [-0.037, 1.993, 15.648], [2.306, 10.032, 24.353], [7.003, 3.074, 18.327], [9.95, 1.287, 22.34], [1.979, 8.283, 22.538], [5.738, -0.262, 20.617], [8.702, 4.782, 23.927], [6.114, 3.033, 22.83], [4.699, 1.288, 22.346], [8.889, 3.462, 15.25], [0.295, 7.927, 18.441], [2.305, 6.532, 24.352], [7.322, 6.319, 19.122], [1.978, 4.783, 22.54], [3.779, 0.013, 14.316], [2.611, 1.818, 13.505], [6.267, 3.36, 16.39], [2.194, 3.244, 17.244], [1.655, 6.473, 18.518], [8.207, 8.288, 18.958], [8.526, 6.287, 17.524], [1.842, 10.145, 17.713], [5.299, 4.454, 15.273], [0.168, 4.594, 15.069], [7.751, 5.172, 14.964], [9.248, 0.989, 16.992], [7.668, 0.845, 13.747], [4.549, 9.075, 15.809], [-0.118, 7.372, 15.437], [8.534, 10.012, 20.566], [-0.055, 8.829, 13.979], [4.548, 7.776, 17.022], [5.876, 8.159, 18.252], [3.669, 3.718, 15.234], [7.746, 7.858, 15.376], [3.293, 5.968, 19.241], [1.577, 6.445, 13.768], [0.783, 6.609, 20.565], [8.328, 2.576, 13.478], [5.885, 4.836, 18.563]]}, "run_times": ["melt and quench of 2 cells with the learned potential PET-MAD, 64 runs (170 atoms): 3,289 to 6,056 s each on 4 vCPUs (AMD EPYC, Intel Xeon).", "r²SCAN relaxation, 127 runs (170 atoms): 133 to 1,243 s each on 16 vCPUs (AMD EPYC, Intel Xeon).", "HSE06 single point, 4 runs (170 atoms): 658 to 1,104 s each on 16 vCPUs (AMD EPYC, Intel Xeon)."]}